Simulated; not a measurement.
{"formula": "La1.8Bi0.2Sn2O7", "space_group": "Fd-3m", "property": "random alloy", "of": {"alloy": "(La1-xBix)2Sn2O7", "x": 0.1}, "method": {"name": "r²SCAN on a special quasirandom cell of 110 atoms, at 0 K and without the entropy of mixing; the gap is HSE06's without spin–orbit coupling, self-consistent on one k-point, plus what a dense mesh adds in the end members, and with degenerate band edges averaged", "program": "The DFT code, and icet 4.0 for the arrangement", "known_error": "In our tests on crystals other than halides to which it gave 4 to 6 eV, HSE06 missed 14 measured band gaps by 0.4 eV on average, nearly always too narrow, and 28 edges of absorption by as much, either way."}, "notes": ["In our tests two codes' mixing energies differed by up to 1.3 meV per atom, which here would be 0.08 eV in the interaction parameter.", "The cell holds only 2 Bi atoms, so it is a rough stand-in for a random alloy.", "The distances are means over each shared site's 8 nearest atoms in the structure that is given, and leave out any bond that the cell has formed since."], "caution": "Some of these results are doubtful; see the notes after them.", "structure": {"origin_choice": 2, "cell": {"a": 10.724}, "sites": [[{"La": 0.9, "Bi": 0.1}, "16c", 0, 0, 0], ["Sn", "16d", 0.5, 0.5, 0.5], ["O", "8a", 0.125, 0.125, 0.125], ["O", "48f", 0.4204, 0.125, 0.125]], "relaxed_in": "r²SCAN", "starting_structure": "one between the relaxed La2Sn2O7 and Bi2Sn2O7, both begun in the structure of La2Sn2O7, which is a calculated one from the Materials Project"}, "values": {"band_gap_eV": 4.33, "band_gap_with_spin_orbit_eV": 4.29, "gap_type": null, "bowing_at_this_x_eV": null, "end_members_gaps_in_this_structure_eV": {"La2Sn2O7": 4.4, "Bi2Sn2O7": 3.83}, "mixing_energy_meV_per_atom": -2.3, "interaction_parameter_eV_per_shared_site": -0.14, "formation_energy_eV_per_atom": -2.695, "density_g_per_cm3": 6.91, "volume_Å3_per_atom": 14.02, "volume_above_vegards_law_percent": 0.2, "mean_lengths_of_the_given_structures_bonds_Å": {"La–O": 2.55, "Bi–O": 2.58}}, "ground_state": {"method": "r²SCAN", "program": "dft", "energy_above_hull_meV_per_atom": 0}, "notes_on_the_results": {"notes": ["The cell didn't keep the structure that is given, since the atoms of one kind of site moved 0.08 Å together, so its values are those of a distorted form.", "The valence top has only 19% of its weight at L. So the gap is neither direct nor indirect, and may be that of an impurity level within La2Sn2O7's gap.", "The gap with spin–orbit coupling is HSE06's, less the 0.04 eV that the coupling takes from r²SCAN's gap in this cell.", "The bowing has no value, since a band edge is unlike the end members'. Taken as they stand, the gaps would give 1.69 eV.", "That figure is of the gap from L to Γ, which is 4.54 eV in La2Sn2O7 and 3.92 in Bi2Sn2O7.", "By a learned potential, Bi2Sn2O7 would distort in this structure and gain 19 meV per atom. Its energy and volume leave that out, while the alloy's cell was free to distort, so the mixing energy may be too low, and the departure from Vegard's law may be the distortion's.", "The structure is the supercell's average, in La2Sn2O7's symmetry, and the atoms lie up to 0.33 Å from its sites. A learned potential took the relaxation's first steps, and DFT finished it.", "The formation energy is relative to double hcp La, rhombohedral Bi, grey Sn and O₂ molecules."]}, "run_times": {"this_property": ["r²SCAN single point, 3 runs (22 atoms): from 4 s (3×3×3 k-mesh) to 11 s (5×5×5 k-mesh) on 4 vCPUs, summing to 21 s.", "r²SCAN relaxation (22 atoms, 3×3×3 k-mesh, 5 steps): 12 s on 4 vCPUs (Intel Xeon Platinum 8488C).", "r²SCAN single point with band energies, 2 runs (22 atoms, 3×3×3 k-mesh): 5 s (bands at 2 k-points) and 10 s (bands at 20 k-points) on 4 vCPUs (AMD EPYC).", "r²SCAN+SOC single point with band energies (22 atoms, 3×3×3 k-mesh, bands at 5 k-points): 9 s on 16 vCPUs (AMD EPYC).", "The learned potential PET-MAD, first guess at the structure, which DFT may not use (22 atoms): 15 s on 4 vCPUs (AMD EPYC).", "r²SCAN single point, 5 runs (22 atoms): from 12 s (3×3×3 k-mesh, spin-polarised) to 18 s (40 k-points) on 4 vCPUs (AMD EPYC), summing to 73 s.", "r²SCAN relaxation, 3 runs (22 atoms, 3×3×3 k-mesh): from 9 s (2 steps) to 13 s (6 steps) on 4 vCPUs (AMD EPYC), summing to 34 s.", "r²SCAN relaxation (110 atoms, 2×2×2 k-mesh, 6 steps): 1.8 min on 16 vCPUs (AMD EPYC).", "r²SCAN single point with band energies, 5 runs (22 atoms): from 8 s (5 k-points, bands at 3 k-points) to 16 s (3×3×3 k-mesh, bands at 21 k-points) on 4 vCPUs (AMD EPYC), summing to 51 s.", "r²SCAN single point with band energies (110 atoms, 1 k-point, bands at 5 k-points): 28 s on 16 vCPUs (AMD EPYC).", "The learned potential PET-MAD, relaxations of the shaken end members, with the choice of their supercell (110 atoms): 2.4 min on 4 vCPUs (AMD EPYC).", "HSE06 single point with band energies, 4 runs (22 atoms, bands at 3 k-points): from 16 s (16 k-points) to 33 s (5 k-points) on 16 vCPUs (AMD EPYC), summing to 97 s.", "icet and the learned potential PET-MAD, search for a special quasirandom structure, and its relaxation to start DFT from (110 atoms): 48 s on 4 vCPUs (Intel Xeon).", "r²SCAN+SOC single point with band energies, 2 runs (22 atoms, 5 k-points, bands at 3 k-points): 22 s each on 4 vCPUs (AMD EPYC).", "r²SCAN+SOC single point with band energies (110 atoms, 1 k-point, bands at 2 k-points): 90 s on 16 vCPUs (AMD EPYC).", "HSE06 single point with unfolded bands (110 atoms, 1 k-point, bands at 2 k-points): 23 min on 16 vCPUs (AMD EPYC).", "Together these used 8.2 vCPU-hours.", "Of these, the runs added for a random alloy's supercell (methods run: r²SCAN, a learned potential, HSE06, r²SCAN+SOC) used 8.1 vCPU-hours.", "A calculation may also rest on runs that weren't added for it.", "Its runs, timed or not, include those on its pure end members."]}}